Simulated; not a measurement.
{"formula": "Ca2Co5Ge4", "space_group": "Fmmm", "property": "relaxed structure and formation energy", "method": {"name": "r²SCAN", "program": "dft", "known_error": "On magnetic metals in our tests, it missed measured formation enthalpies by 0.08 eV per atom and volumes by 2% on average. Its competing phases and elements may have used any of our builds. Put on one zero, their energies agreed within 0.13 meV per atom in nine of ten, but about one magnetic run in fifty ended in another state."}, "notes": ["A learned potential took the relaxation's first steps, and DFT finished it. No distortion of lower symmetry was looked for, except any that an order of spins or orbitals brings, so the crystal may be unstable against one.", "The hull is built from a list of measured and predicted phases of these elements, in the same method. Most of those were relaxed by a learned potential and then loosely by DFT, which in a few left the potential's cell as it was.", "In our tests the cohesive energies of 22 transition metals missed by 0.4 eV per atom on average, and a compound carries its elements' errors in proportion.", "The states at the Fermi level are averaged over about 0.1 eV.", "A label such as Co1 counts that element's sites, in the structure's order.", "The formation energy is relative to fcc Ca, ferromagnetic fcc Co (lower in r²SCAN than its usual form) and diamond Ge.", "Our list of phases has no other structure of this formula, so none was compared.", "r²SCAN puts the magnetic metals Cr, Fe and Co too low in energy beside many of their compounds, so one that has been made can seem unstable, most of all where that element is among its competing phases. In our tests, the formation energies of CoSb, Co₂P, Zr₂Co, HfCo₂, FeGe, FeSi and Cr₃Si lay about 0.1 to 0.2 eV per atom above measured ones, but those of Pt's alloys with Cr or Fe (CrPt₃, FePt, FePt₃ and Fe₃Pt) lay about as far below.", "r²SCAN can give a metal moments that are too large, or that the real one lacks, and can choose the wrong order."], "caution": "Some of these results are doubtful; see the notes after them.", "structure": {"cell": {"a": 5.508, "b": 9.701, "c": 13.181}, "sites": [["Ca", "8i", 0, 0, 0.3679], ["Co", "4a", 0, 0, 0], ["Co", "8e", 0.25, 0.25, 0], ["Co", "8f", 0.25, 0.25, 0.25], ["Ge", "16m", 0, 0.1521, 0.1313]], "relaxed_in": "r²SCAN", "before_relaxation": {"source": "a calculated one from the Alexandria database", "space_group": "Fmmm", "cell": {"a": 5.433, "b": 9.505, "c": 13.687}, "sites": [["Ca", "8i", 0, 0, 0.3711], ["Co", "4a", 0, 0, 0], ["Co", "8e", 0.25, 0.25, 0], ["Co", "8f", 0.25, 0.25, 0.25], ["Ge", "16m", 0, 0.1581, 0.1294]]}}, "values": {"formation_energy_eV_per_atom": -0.236, "energy_above_hull_meV_per_atom": 125, "cohesive_energy_eV_per_atom": 4.17, "band_gap_eV": 0.0, "states_at_fermi_level_per_eV_per_atom": 0.33, "unenhanced_sommerfeld_coefficient_mJ_per_K2_per_mol_of_atoms": 0.79, "density_g_per_cm3": 6.28, "volume_Å3_per_atom": 16.0, "magnetic_order": "antiferromagnetic", "kind_of_order_is_decided_in_this_method": true, "net_moment_μB_per_formula_unit": 0.0, "dimensions_of_bonding": 3, "is_polar": false, "nearest_neighbours_Å": {"Co–Ge": 2.27, "Ca–Ge": 3.12}, "neighbours": {"Ca": "8 Ge (4 at 3.12, 2 at 3.38 and 2 at 3.45 Å), 10 Co (4 at 3.19, 2 at 3.26 and 4 at 3.29 Å) and 1 Ca at 3.48 Å", "Co1": "4 Ge at 2.27 Å, 4 Co at 2.79 Å and 4 Ca at 3.26 Å", "Co2": "4 Ge at 2.41 Å, 4 Co (2 at 2.75 and 2 at 2.79 Å) and 4 Ca at 3.29 Å", "Co3": "4 Ge at 2.29 Å, 2 Co at 2.75 Å and 4 Ca at 3.19 Å", "Ge": "5 Co (1 at 2.27, 2 at 2.29 and 2 at 2.41 Å), 4 Ge (1 at 2.95, 2 at 3.35 and 1 at 3.46 Å) and 4 Ca (2 at 3.12, 1 at 3.38 and 1 at 3.45 Å)"}, "lowest_mixture_of_other_formulas": [{"formula": "CaCo2Ge2", "space_group": "I4/mmm", "share_of_atoms": 0.909, "formation_energy_eV_per_atom": -0.398, "structure_is_from": "the Materials Project"}, {"formula": "Co", "share_of_atoms": 0.091}], "energy_above_that_mixture_meV_per_atom": 125}, "notes_on_the_results": {"notes": ["Against the structure on which the magnetic orders were first compared, the lowest one's relaxation strains the crystal by up to 3.5%."]}, "run_times": {"relaxation_and_ground_state": ["The learned potential PET-OMat, first guess at the structure, which DFT may not use (11 atoms): 10 s on 4 vCPUs (AMD EPYC).", "r²SCAN single point, 7 runs (11 atoms): from 16 s (240 k-points, light settings) to 70 s (240 k-points, spin-polarised, light settings) on 4 vCPUs (Intel Xeon), summing to 4.6 min.", "r²SCAN single point, 15 runs (spin-polarised): from 17 s (22 atoms, 120 k-points, light settings) to 2.9 min (11 atoms, 480 k-points) on 16 vCPUs, summing to 11 min.", "r²SCAN relaxation, 5 runs (6 steps): from 13 s (11 atoms, 240 k-points) to 59 s (22 atoms, 120 k-points, spin-polarised) on 16 vCPUs (AMD EPYC), summing to 3.4 min.", "r²SCAN single point with band energies (22 atoms, 240 k-points, bands at 134 k-points, spin-polarised): 60 s on 16 vCPUs (AMD EPYC).", "Together these used 4.5 vCPU-hours."]}}